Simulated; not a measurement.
{"formula": "La2PN", "space_group": "P2/c", "property": "lattice thermal conductivity", "of": {"temperature_K": 300}, "method": {"name": "the phonons' Boltzmann equation with three-phonon, four-phonon and isotope scattering, and wave-like tunnelling between branches, on forces from r²SCAN", "program": "The DFT code, phono3py 4.13 and FourPhonon 1.3, with our own scripts for the force constants", "known_error": "In our test of r²SCAN near 300 K on 44 crystals that are bonded in three dimensions, it lay typically 13% above single crystals' measured values and 50% above polycrystals', and one in ten was off by a factor of 2."}, "notes": ["The crystal is taken as perfectly ordered, and any mixing of its elements on one kind of site, as in a solid solution, would usually lower the conductivity, and greatly if their masses differ widely.", "The conductivity is a mean over directions, for the perfect lattice as it is at 0 K, whether or not that survives to this temperature.", "The force constants were fitted to the forces in 86 randomly displaced supercells, with Born charges found by perturbation theory with r²SCAN.", "The strongest bonds set the cubic forces' share, which says little of a loosely held atom.", "The carriers' medians are weighted by the heat that each mode carries, and that of the free path needn't be the product of the other two. These medians follow whichever modes still carry the heat, so more scattering can raise them.", "Branches are counted from the lowest at each wavevector.", "The phonons' mesh has 405 wavevectors, and a listed mode's share of the heat is that of all its equivalent wavevectors together. The modes nearest Γ also stand for the longer waves that the mesh misses, so their shares, and those of the lowest frequencies, depend on the mesh.", "Tunnelling between branches is in the conductivity, and is left out of the shares of the heat and of the medians.", "An element's sites are numbered in the order in which the structure lists them.", "Wavevectors q are in the reciprocal axes of the conventional cell."], "values": {"conductivity_W_per_m_K": 3.3, "conductivity_by_axis_W_per_m_K": {"a": 2.7, "b": 2.6, "c": 4.5}, "principal_conductivities_W_per_m_K": [2.6, 2.6, 4.6], "isotopically_pure_conductivity_W_per_m_K": 3.3, "conductivity_in_100_nm_grains_W_per_m_K": 2.1, "conductivity_by_axis_within_one_100_nm_grain_W_per_m_K": {"a": 1.8, "b": 1.5, "c": 3.0}, "frequency_below_which_heat_is_carried_in_100_nm_grains_cm-1": {"50%": 55, "90%": 151}, "percent_of_heat_by_the_lowest_three_branches_in_100_nm_grains": 50, "lattice_thermal_diffusivity_mm2_per_s": 2.1, "isochoric_heat_capacity_MJ_per_m3_K": 1.54, "heat_carriers": {"median_free_path_nm": 42, "median_speed_km_per_s": 2.2, "median_lifetime_ps": 19, "percent_of_heat_capacity_that_carries_half_the_heat": 0.8}, "frequency_below_which_heat_is_carried_cm-1": {"50%": 38, "90%": 121}, "percent_of_heat_by_frequency_cm-1": {"0 to 20": 17, "20 to 40": 35, "40 to 60": 19, "60 to 80": 11, "80 to 100": 5, "100 to 120": 2, "120 to 140": 3, "140 to 160": 2, "160 to 180": 1, "over 180": 5}, "percent_of_heat_by_branch": {"1": 25, "2": 23, "3": 19, "4": 7, "5": 5, "6": 2, "7 to 48": 19}, "modes_that_carry_the_most_heat": [{"branch": 2, "at": "q = (0, 1/9, 0)", "equivalent_wavevectors": 2, "frequency_cm-1": 16, "speed_km_per_s": 2.5, "lifetime_ps": 220, "percent_of_heat": 4.2}, {"branch": 2, "at": "q = (0, 0, 1/5)", "equivalent_wavevectors": 2, "frequency_cm-1": 17, "speed_km_per_s": 2.8, "lifetime_ps": 140, "percent_of_heat": 3.1}, {"branch": 1, "at": "q = (0, 1/9, 1/5)", "equivalent_wavevectors": 4, "frequency_cm-1": 21, "speed_km_per_s": 2.5, "lifetime_ps": 89, "percent_of_heat": 3.0}, {"branch": 1, "at": "q = (0, 0, 1/5)", "equivalent_wavevectors": 2, "frequency_cm-1": 15, "speed_km_per_s": 2.5, "lifetime_ps": 170, "percent_of_heat": 2.9}, {"branch": 1, "at": "q = (0, 1/9, 0)", "equivalent_wavevectors": 2, "frequency_cm-1": 12, "speed_km_per_s": 1.9, "lifetime_ps": 200, "percent_of_heat": 2.4}, {"branch": 3, "at": "q = (1/9, 1/9, 0)", "equivalent_wavevectors": 4, "frequency_cm-1": 36, "speed_km_per_s": 3.8, "lifetime_ps": 31, "percent_of_heat": 2.4}, {"branch": 1, "at": "q = (1/9, 0, 0)", "equivalent_wavevectors": 2, "frequency_cm-1": 15, "speed_km_per_s": 2.3, "lifetime_ps": 140, "percent_of_heat": 2.3}, {"branch": 3, "at": "q = (1/9, 1/9, −1/5)", "equivalent_wavevectors": 4, "frequency_cm-1": 36, "speed_km_per_s": 3.8, "lifetime_ps": 31, "percent_of_heat": 2.3}], "heat_capacity_weighted_anharmonic_linewidth_percent_of_frequency": 2.3, "cubic_forces_at_classical_thermal_displacements_percent_of_harmonic": 16, "four_phonon_percent_of_heat_carrying_phonons_scattering": 3, "tunnelling_percent_of_conductivity": 6}, "structure": {"cell": {"a": 5.98, "b": 5.947, "c": 12.394, "beta": 116.85}, "sites": [["La", "4g", 0.0976, 0.2243, 0.1046], ["La", "4g", 0.3191, 0.2343, 0.8548], ["P", "4g", 0.3831, 0.2648, 0.3752], ["N", "4g", 0.0502, 0.1707, 0.6233]], "relaxed_in": "r²SCAN", "starting_structure": "a calculated one from the Alexandria database"}, "ground_state": {"method": "r²SCAN", "program": "dft", "energy_above_hull_meV_per_atom": 100, "magnetic_order": "none"}, "notes_on_the_results": {"notes": ["The direction of the lowest principal value lies along b.", "The conductivity would be 3% higher without four-phonon scattering, and unchanged in the relaxation-time approximation.", "Our own correction for the longest sound waves, which phono3py's mesh samples poorly, gives 14% of the conductivity.", "The grains' walls are taken to scatter every phonon. The conductivity in grains includes 0.21 W/(m K) of tunnelling, which was calculated again with the walls' scattering added to the modes' widths. The values by axis within one grain include tunnelling.", "Tunnelling isn't calculated again for the mean values without four-phonon scattering and with one isotope of each element, but is held at 0.20 W/(m K).", "By the fitted force constants, the lowest optical mode at Γ is 65 cm⁻¹, moving the atoms mostly along b, with 82% of its kinetic energy on La (64% on La2 and 19% on La1) and 17% on P; and the lowest mode of the waves that double the cell, at q = (0, 0, 1/2), is 37 cm⁻¹, moving the atoms mostly along b, with 87% of its kinetic energy on La (44% on La2 and 42% on La1). Under 40 cm⁻¹ the fit can be off by tens of cm⁻¹, and can hide a weak instability. A mode can be low because its atoms are heavy, so these shares needn't show which atom is held most loosely.", "A separate calculation of its harmonic spectrum, by frozen waves, found no imaginary mode at its own wavevectors.", "The remaining notes are on the crystal's structure and ground state.", "At its size, the gap in r²SCAN is typically 20 to 40% too narrow, by our tests, and can be under half the real one."]}, "run_times": {"this_property": ["Drawing of randomly displaced supercells: 1 s on 4 vCPUs (Intel Xeon).", "r²SCAN single point, 90 runs: from 8 s (48 atoms, 6 k-points) to 72 s (80 atoms, 2×2×2 k-mesh) on 16 vCPUs, summing to 44 min.", "r²SCAN DFPT permittivity and Born charges with their ground state (16 atoms, 100 k-points, 320-point k-mesh for the density and further k-points of its own for the field's response): 6.0 min on 16 vCPUs (Intel Xeon).", "phono3py and FourPhonon, phonon Boltzmann transport with three-phonon scattering and randomly sampled four-phonon processes, after a fit of force constants to given forces (16 atoms, 405 three-phonon q-points): 3.2 min on 16 vCPUs (Intel Xeon).", "Together these used 14 vCPU-hours."]}}